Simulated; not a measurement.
{"formula": "IrAgZn2", "space_group": "P4/mmm", "property": "orbital make-up of the electronic states", "method": {"name": "r²SCAN, with Löwdin's projections of the states", "program": "our DFT code", "known_error": "In our tests on 61 crystals, our DFT code and VASP agreed within 0.05 eV on a centre and 1 point on a share nine times in ten, but another choice of orbitals often changes a share by 10 to 60% of itself, and typically moves a centre by 0.1 eV, or by 0.3 for an early metal's d and 0.7 for a metal's p."}, "notes": ["Our DFT code projects the states on free atoms' orbitals, made orthogonal by Löwdin's method, and our own script averages over energy, so counts and shares are approximate.", "A shell's centre is the mean energy of the middle 80% of its filled states, over all its element's atoms, and its marks are the means around their 10% and 90% points. Its count includes its share of the bonds, so a formally empty shell has one too.", "In our tests against measurement (in arXiv:1505.05245 and arXiv:2007.11150), r²SCAN put the d states of Zn and Cd 1.6 to 3.2 eV too high.", "Energies are from the Fermi level, and states are counted down to −12 eV, or −17 for Zn 3d. A shell may have gaps between its marks, so its centre is a mean and needn't be a level. Weight in a distant band can pull a mark far out, and the centre too.", "Densities of states are of both spins, and are converged to about 5%, except beside narrow peaks and in dips. Those at the Fermi level are averaged over about 0.1 eV, so beside a steep edge they take in its tail.", "These states are calculated without spin–orbit coupling, which would split Ir 5d."], "caution": "Some of these results are doubtful; see the notes after them.", "structure": {"cell": {"a": 4.34, "c": 3.031}, "sites": [["Ir", "1a", 0, 0, 0], ["Ag", "1c", 0.5, 0.5, 0], ["Zn", "2e", 0, 0.5, 0.5]], "relaxed_in": "r²SCAN", "starting_structure": "a calculated one from the Alexandria database"}, "values": {"filled_shells": {"Ir 5d": {"electrons_per_atom": 8.5, "centre_eV": -2.61, "lower_mark_eV": -5.5, "upper_mark_eV": -1.1}, "Ag 4d": {"electrons_per_atom": 9.9, "centre_eV": -5.78, "lower_mark_eV": -7.6, "upper_mark_eV": -4.2}, "Zn 3d": {"electrons_per_atom": 10.0, "centre_eV": -7.64, "lower_mark_eV": -8.1, "upper_mark_eV": -6.5}}, "states_at_the_fermi_level_per_eV_per_atom": 0.25, "mean_states_per_eV_per_atom_in_ranges_from_the_fermi_level": {"−1.5 to 0 eV": 0.39, "−0.3 to 0 eV": 0.26, "0 to 0.3 eV": 0.26, "0 to 1.5 eV": 0.32}, "shares_at_the_fermi_level_percent": {"Ir 5d": 41, "Ag 4d": 4, "Zn 3d": 2, "the rest": 54}, "states_at_the_fermi_level_per_eV_per_atom_of_its_element": {"Ir 5d": 0.41, "Ag 4d": 0.036, "Zn 3d": 0.01}}, "ground_state": {"method": "r²SCAN", "program": "our DFT code", "energy_above_hull_meV_per_atom": 56, "magnetic_order": "none"}, "notes_on_the_results": {"notes": ["Within 1.5 eV of the Fermi level the density of states, per eV and atom and averaged over about 0.1 eV, is highest (0.79) at the lower end of that range. Within 1.5 eV of the Fermi level it is lowest (0.25) at −0.60 eV.", "The rest of the states lies in shells that aren't named, such as most elements' outer s, or in no orbital, as between the atoms. At the Fermi level it is so large that the named shells are a poor description. Most metals' empty p shells aren't projected on, so their neighbours' counts and shares take in part of that weight."]}, "run_times": {"this_property": ["Our DFT code, r²SCAN single point with density of states (4 atoms, 768 k-points, 4,950-point k-mesh for the density of states): 34 s on 4 vCPUs (Intel Xeon)."]}}